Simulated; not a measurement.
{"formula": "CdPtF6", "space_group": "R-3", "property": "infrared spectrum", "method": {"name": "r²SCAN, from the harmonic vibrations at Γ and the Born charges", "program": "dft", "known_error": "In our tests of r²SCAN on 200 measured infrared and Raman lines of 41 crystals, half of the frequencies were within 1.6% and nine in ten within 7%, soft ones worst, but no intensity was compared with a measurement."}, "notes": ["By symmetry, the optical modes are 3Ag + 3Eg, seen in Raman spectra alone; and 4Au + 4Eu, seen in infrared spectra alone.", "Only a few kinds of bond are examined in naming a mode's motion, so it may also stretch others.", "The lines are at their harmonic, transverse frequencies. Stability away from Γ wasn't calculated. Intensities are areas, averaged over directions and for a mole of the formula as it's written. A relative one has the largest as 100, and is null where symmetry forbids the line. Brackets give the direction of the field that is absorbed. Only the main shares of the kinetic energy are given.", "The values leave out spin–orbit coupling.", "The remaining notes are on the crystal's structure and ground state.", "In our tests on compounds of Rh, Ir, Pd, Pt or Au with oxygen or a halogen, the gap in r²SCAN was typically 30 to 50% narrower than HSE06's, which may itself be too wide.", "With spin–orbit coupling a gap in r²SCAN is usually too narrow, so it needn't be nearer the real one than the gap without."], "structure": {"cell": {"a": 5.105, "c": 14.668}, "sites": [["Cd", "3a", 0, 0, 0], ["Pt", "3b", 0, 0, 0.5], ["F", "18f", -0.0114, 0.3019, 0.578]], "relaxed_in": "r²SCAN", "starting_structure": "a measured one from the Crystallography Open Database"}, "values": {"infrared_active_lines": 8, "strongest_line_cm-1": 559, "its_intensity_km_per_mol": 884, "total_intensity_km_per_mol": 1707, "highest_polar_longitudinal_frequency_cm-1": 636, "lines": [{"frequency_cm-1": 119, "symmetry": "Eg", "relative_intensity": null, "raman_active": true, "kinetic_energy": "F 100%", "motion": "turns PtF₆ groups"}, {"frequency_cm-1": 132, "symmetry": "Eu (⊥ c)", "relative_intensity": 11, "raman_active": false, "kinetic_energy": "Cd 65%, Pt 18%, F 17%"}, {"frequency_cm-1": 136, "symmetry": "Au (∥ c)", "relative_intensity": 8, "raman_active": false, "kinetic_energy": "Cd 62%, F 26%"}, {"frequency_cm-1": 192, "symmetry": "Ag", "relative_intensity": null, "raman_active": true, "kinetic_energy": "F 100%"}, {"frequency_cm-1": 216, "symmetry": "Eu (⊥ c)", "relative_intensity": 0, "raman_active": false, "kinetic_energy": "F 89%", "motion": "bends PtF₆ groups"}, {"frequency_cm-1": 238, "symmetry": "Ag", "relative_intensity": null, "raman_active": true, "kinetic_energy": "F 100%"}, {"frequency_cm-1": 242, "symmetry": "Eg", "relative_intensity": null, "raman_active": true, "kinetic_energy": "F 100%", "motion": "bends PtF₆ groups"}, {"frequency_cm-1": 253, "symmetry": "Au (∥ c)", "relative_intensity": 0, "raman_active": false, "kinetic_energy": "F 76%, Pt 23%", "motion": "bends PtF₆ groups"}, {"frequency_cm-1": 314, "symmetry": "Au (∥ c)", "relative_intensity": 4, "raman_active": false, "kinetic_energy": "F 88%", "motion": "bends PtF₆ groups"}, {"frequency_cm-1": 324, "symmetry": "Eu (⊥ c)", "relative_intensity": 11, "raman_active": false, "kinetic_energy": "F 83%", "motion": "bends PtF₆ groups"}, {"frequency_cm-1": 559, "symmetry": "Eu (⊥ c)", "relative_intensity": 100, "raman_active": false, "kinetic_energy": "F 84%, Pt 16%", "motion": "stretches Pt–F antisymmetrically"}, {"frequency_cm-1": 565, "symmetry": "Au (∥ c)", "relative_intensity": 58, "raman_active": false, "kinetic_energy": "F 82%, Pt 18%", "motion": "stretches Pt–F antisymmetrically"}, {"frequency_cm-1": 579, "symmetry": "Eg", "relative_intensity": null, "raman_active": true, "kinetic_energy": "F 100%", "motion": "stretches Pt–F antisymmetrically"}, {"frequency_cm-1": 612, "symmetry": "Ag", "relative_intensity": null, "raman_active": true, "kinetic_energy": "F 100%", "motion": "stretches Pt–F symmetrically"}]}, "ground_state": {"method": "r²SCAN", "program": "dft", "energy_above_hull_meV_per_atom": 0, "magnetic_order": "none"}, "notes_on_the_results": {"notes": ["The Born charges, as means over directions and each element's atoms, are 2.68 for Cd, 3.14 for Pt and −0.97 for F. A line's dipole needn't follow from the mean Born charges, since their principal values run from −2.01 to −0.40 for F."]}, "run_times": {"this_property": ["r²SCAN DFPT Γ-point phonons, permittivity and Born charges with their ground state (8 atoms, 162 k-points, further k-points of its own for the field's response): 31 s on 16 vCPUs (Intel Xeon)."]}}